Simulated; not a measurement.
{"formula": "Ba3Ru2O9", "space_group": "R-3c", "property": "lattice thermal conductivity", "of": {"temperature_K": 300}, "method": {"name": "the phonons' Boltzmann equation with three-phonon, four-phonon and isotope scattering but none by electrons or spins, and wave-like tunnelling between branches, on forces from r²SCAN", "program": "The DFT code, phono3py 4.13 and FourPhonon 1.3, with our own scripts for the force constants", "known_error": "In our test on six metals, against the lattice's part in published calculations that have the electrons' scattering, three came within 15% and three were about 2 to 4 times too high, and four carbides and nitrides that we checked for their high values were 4 to 9 times too high."}, "notes": ["The crystal is taken as perfectly ordered, and any mixing of its elements on one kind of site, as in a solid solution, would usually lower the conductivity, and greatly if their masses differ widely.", "The conductivity is a mean over directions, for the perfect lattice as it is at 0 K, whether or not that survives to this temperature.", "The force constants were fitted to the forces in 50 randomly displaced supercells, without the long-range forces of Born charges, which need a gap.", "The forces are those of the ferromagnetic state that was calculated, at 0 K. Heat that the spins carry is left out, and so is their scattering of phonons. That scattering would lower the lattice's part, above all where the spins are disordered.", "In r²SCAN the crystal has no gap, or one of under 0.1 eV. Heat that electrons carry, which is most of a good metal's, is left out, and so is their scattering of phonons. In our test, InAs, InSb and black phosphorus, whose calculated gaps are under 0.1 eV, came within 13% of their measured conductivities. Cu, TiC and θ-TaN came within 15% of the lattice's part in published calculations that have that scattering, but W was 4 times as high. Al was about 2 to 3.5 times as high as published even without it. TiN, HfN, TaC and NbC, which were checked for their high values, were 4 to 9 times as high as published lattice parts.", "The strongest bonds set the cubic forces' share, which says little of a loosely held atom.", "The carriers' medians are weighted by the heat that each mode carries, and that of the free path needn't be the product of the other two. These medians follow whichever modes still carry the heat, so more scattering can raise them.", "Branches are counted from the lowest at each wavevector.", "The phonons' mesh has 225 wavevectors, and a listed mode's share of the heat is that of all its equivalent wavevectors together. The modes nearest Γ also stand for the longer waves that the mesh misses, so their shares, and those of the lowest frequencies, depend on the mesh.", "Tunnelling between branches is in the conductivity, and is left out of the shares of the heat and of the medians.", "The grains' walls are taken to scatter every phonon. The values by axis within one grain have the bulk crystal's tunnelling.", "An element's sites are numbered in the order in which the structure lists them.", "The heat capacity and the diffusivity too are the vibrations' alone.", "The supercells' electrons are smeared by 0.2 eV, which weakens any anomaly that comes from the Fermi surface.", "Wavevectors q are in the reciprocal axes of the conventional cell.", "The remaining notes are on the crystal's structure and ground state.", "Without a U, r²SCAN can turn an insulating oxide or halide with moments into a metal.", "r²SCAN can give a metal moments that are too large, or that the real one lacks, and can choose the wrong order."], "caution": "The crystal's structure or ground state is in some doubt; see the notes after the results.", "values": {"conductivity_W_per_m_K": 1.8, "conductivity_by_axis_W_per_m_K": {"a": 1.9, "b": 1.9, "c": 1.8}, "isotopically_pure_conductivity_W_per_m_K": 1.8, "conductivity_in_100_nm_grains_W_per_m_K": 1.4, "conductivity_by_axis_within_one_100_nm_grain_W_per_m_K": {"a": 1.4, "b": 1.4, "c": 1.5}, "frequency_below_which_heat_is_carried_in_100_nm_grains_cm-1": {"50%": 46, "90%": 158}, "percent_of_heat_by_the_lowest_three_branches_in_100_nm_grains": 66, "lattice_thermal_diffusivity_mm2_per_s": 0.78, "isochoric_heat_capacity_MJ_per_m3_K": 2.36, "heat_carriers": {"median_free_path_nm": 20, "median_speed_km_per_s": 2.2, "median_lifetime_ps": 7.9, "percent_of_heat_capacity_that_carries_half_the_heat": 0.58}, "frequency_below_which_heat_is_carried_cm-1": {"50%": 41, "90%": 128}, "percent_of_heat_by_frequency_cm-1": {"0 to 25": 12, "25 to 50": 50, "50 to 75": 18, "75 to 100": 7, "100 to 125": 3, "125 to 150": 2, "150 to 175": 1, "175 to 200": 0, "200 to 225": 1, "225 to 250": 1, "over 250": 5}, "percent_of_heat_by_branch": {"1": 18, "2": 28, "3": 28, "4": 2, "5": 2, "6": 1, "7 to 84": 22}, "modes_that_carry_the_most_heat": [{"branch": 3, "at": "q = (1/5, 0, 0)", "equivalent_wavevectors": 6, "frequency_cm-1": 37, "speed_km_per_s": 4.5, "lifetime_ps": 23, "percent_of_heat": 13.8}, {"branch": 2, "at": "q = (1/5, 0, 0)", "equivalent_wavevectors": 6, "frequency_cm-1": 21, "speed_km_per_s": 2.7, "lifetime_ps": 38, "percent_of_heat": 7.9}, {"branch": 3, "at": "q = (0, 1/5, 1/3)", "equivalent_wavevectors": 6, "frequency_cm-1": 45, "speed_km_per_s": 3.7, "lifetime_ps": 8.7, "percent_of_heat": 3.3}, {"branch": 2, "at": "q = (1/5, 0, 1/3)", "equivalent_wavevectors": 6, "frequency_cm-1": 30, "speed_km_per_s": 2.4, "lifetime_ps": 21, "percent_of_heat": 3.3}, {"branch": 3, "at": "q = (0, 0, 1/3)", "equivalent_wavevectors": 2, "frequency_cm-1": 34, "speed_km_per_s": 3.8, "lifetime_ps": 18, "percent_of_heat": 3.0}, {"branch": 2, "at": "q = (0, 1/5, 1/3)", "equivalent_wavevectors": 6, "frequency_cm-1": 30, "speed_km_per_s": 2.4, "lifetime_ps": 19, "percent_of_heat": 2.9}, {"branch": 3, "at": "q = (1/5, 0, 1/3)", "equivalent_wavevectors": 6, "frequency_cm-1": 45, "speed_km_per_s": 3.6, "lifetime_ps": 7.3, "percent_of_heat": 2.7}, {"branch": 1, "at": "q = (1/5, 0, 1/3)", "equivalent_wavevectors": 6, "frequency_cm-1": 26, "speed_km_per_s": 2.4, "lifetime_ps": 13, "percent_of_heat": 2.1}], "heat_capacity_weighted_anharmonic_linewidth_percent_of_frequency": 3.2, "cubic_forces_at_classical_thermal_displacements_percent_of_harmonic": 19, "four_phonon_percent_of_heat_carrying_phonons_scattering": 6, "tunnelling_percent_of_conductivity": 13}, "structure": {"cell": {"a": 10.013, "c": 13.894}, "sites": [["Ba", "18e", 0.3329, 0, 0.25], ["Ru", "12c", 0, 0, 0.1476], ["O", "18e", 0.853, 0, 0.25], ["O", "36f", 0.0003, 0.1613, 0.4126]], "relaxed_in": "r²SCAN", "starting_structure": "a calculated one from the Alexandria database"}, "ground_state": {"method": "r²SCAN", "program": "dft", "energy_above_hull_meV_per_atom": 0, "magnetic_order": "ferromagnetic"}, "notes_on_the_results": {"notes": ["The conductivity would be 6% higher without four-phonon scattering, and unchanged in the relaxation-time approximation.", "Our own correction for the longest sound waves, which phono3py's mesh samples poorly, gives 15% of the conductivity.", "Tunnelling isn't calculated again for the mean values without four-phonon scattering, with one isotope of each element and in grains, but is held at 0.24 W/(m K).", "By the fitted force constants, the lowest optical mode at Γ is 63 cm⁻¹, with 98% of its kinetic energy on Ba; and the lowest mode of the waves that double the cell, at q = (0, 1/2, 1), is 46 cm⁻¹, moving the atoms mostly along c, with 43% of its kinetic energy on Ru, 30% on O (20% on O2) and 27% on Ba.", "A separate calculation of its harmonic spectrum, by frozen waves, found no imaginary mode at its own wavevectors.", "The remaining notes are on the crystal's structure and ground state.", "The Ru ions lie on a symmetry axis and, by a rough count from the net moment, may have their d level partly filled. Uniform strains that split it led to no clearly lower state, but no run started from a Jahn–Teller distortion that alternates from ion to ion. So r²SCAN could have missed a gap that needs such a distortion, or an order of the orbitals or charges.", "The ground state leaves out spin–orbit coupling, which is strong on Ru, and can change or remove the moments, and with them the order and any gap."]}, "run_times": {"this_property": ["Drawing of randomly displaced supercells: 2 s on 4 vCPUs (Intel Xeon).", "r²SCAN single point, 54 runs (spin-polarised): from 1.8 min (112 atoms, 12 k-points) to 9.2 min (140 atoms, 12 k-points) on 16 vCPUs, summing to 3.3 h.", "phono3py and FourPhonon, phonon Boltzmann transport with three-phonon scattering and randomly sampled four-phonon processes, after a fit of force constants to given forces (28 atoms, 225 three-phonon q-points): 4.4 min on 16 vCPUs (AMD EPYC).", "Together these used 54 vCPU-hours."]}}